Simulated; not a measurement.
{"formula": "Si2(CN2)N2", "space_group": "Aea2", "property": "point defect", "of": {"defect": "Hf on C's site"}, "method": {"name": "r²SCAN supercell at one k-point, searched from several starting structures in PBEsol, corrected for its size, and set against HSE06's band edges", "program": "VASP 6.6.1, with our DFT code for the band edges and the permittivity, and pydefect 0.10.1 for the correction", "known_error": "Twenty-nine levels of Ti to Cu, nearly all in tetrahedral semiconductors, were 0.2 eV from measured ones on average, but both in gaps of over 3.5 eV were 0.8 too high; formation energies were 0.5 eV off for Schottky and Frenkel pairs, nearly all in halides, and a like calculation of neutral oxygen vacancies was 0.8 eV off; those tests had no 4d or 5d guest."}, "notes": ["Charges from +2 to −4 were calculated, in a supercell of 84 atoms whose images lie 10.9 Å apart. There, at one mean-value k-point, away from Γ, VASP relaxed 31 defect structures with PBEsol, and then, with r²SCAN, the best at each charge that the defect held. A relaxation stops, often at its first step in the second functional, once it is predicted to gain under 4 meV more in the first or 8 meV in the second, and that gain is counted. One that runs out of steps may have up to 50 meV left. The size correction (after Kumagai and Oba) uses a static permittivity of 4.9 to 8.8 by axis.", "Spin–orbit coupling is left out, though it is strong in the 5d shell of Hf, so any level or spin that involves that shell is less sure.", "The remaining notes are on the crystal's structure and ground state.", "The gap in r²SCAN is typically 20 to 30% too narrow, by our tests."], "caution": "Some of these results are doubtful; see the notes after them.", "structure": {"cell": {"a": 5.469, "b": 13.925, "c": 4.85}, "sites": [["Si", "8b", 0.0971, 0.2023, 0], ["C", "4a", 0, 0, 0.0489], ["N", "8b", 0.0286, 0.0856, 0.0551], ["N", "8b", 0.1257, 0.2281, 0.6543]], "relaxed_in": "r²SCAN", "starting_structure": "a calculated one from the Materials Project"}, "values": {"stable_charges": null, "transition_levels": null, "formation_energy_with_fermi_level_at_valence_band_top_eV": null, "formation_energy_with_fermi_level_in_mid_gap_eV": null}, "ground_state": {"method": "r²SCAN", "program": "our DFT code", "energy_above_hull_meV_per_atom": 85, "magnetic_order": "none"}, "notes_on_the_results": {"notes": ["The band edges are HSE06's, by our DFT code, 5.8 eV apart. Aligned by the mean electrostatic potential, HSE06's valence-band top lies 0.60 eV below r²SCAN's, and its conduction-band bottom 0.24 eV above r²SCAN's, whose gap is 4.93 eV with the supercell's settings. Unless it is said below, a deep level stays put while those edges move, so its depth changes by that edge's shift.", "The defect's levels aren't settled, since at a charge of 0 a run didn't finish or didn't settle.", "The study goes on without counting those runs of the defect, so none of the numbers below is settled. As the Fermi level rises through the gap, the defect's charge goes from +2 to +1, then 0, then −1, then −2, then −3, then −4. (+2/+1) lies 0.44 eV above the valence-band top and 5.33 eV below the conduction-band bottom. (+1/0) lies 2.10 eV above the valence-band top and 3.67 eV below the conduction-band bottom. (0/−1) lies 4.11 eV above the valence-band top and 1.66 eV below the conduction-band bottom. (−1/−2) lies 4.29 eV above the valence-band top and 1.48 eV below the conduction-band bottom. (−2/−3) lies 5.26 eV above the valence-band top and 0.51 eV below the conduction-band bottom. (−3/−4) lies 5.29 eV above the valence-band top and 0.48 eV below the conduction-band bottom.", "At a charge of 0, it has 2 N at 1.88 Å, where C had 2 N at 1.20 Å, and lies 1.8 Å off the site, and one N atom has moved 0.9 Å off its site. At a charge of −1, with one unpaired electron and 91% of the atoms' spin on two N, one Hf and one C, it has 2 N at 1.88 Å, where C had 2 N at 1.20 Å, and lies 1.5 Å off the site. At a charge of +1, with one unpaired electron and 74% of the atoms' spin on two N, it has 2 N at 1.86 to 1.94 Å, where C had 2 N at 1.20 Å, and lies 2.0 Å off the site, and one N atom has moved 0.8 Å off its site. At a charge of +2, it has 4 N at 1.91 to 2.32 Å, where C had 2 N at 1.20 Å, and lies 2.2 Å off the site, and one N atom has moved 0.9 Å off its site. At a charge of −2, it has 2 N at 1.88 to 1.91 Å and 1 C at 2.28 Å, where C had 2 N at 1.20 Å, and lies 1.5 Å off the site.", "Formation energy, not settled: 4.62 eV with the Fermi level in mid-gap (2.08 eV at the valence-band top and 0.48 eV at the conduction-band bottom), with chemical potentials, counted from the elements at 0 K, of −4.53 eV for Hf and 0.00 eV for C, in equilibrium with elemental C and solid Hf₂(CN₂)N₂ from our own calculations. By these energies the crystal can't form from N₂ at 1000 K and 1 bar (−1.03 eV for N), so, of the growths that its competing phases allow, the one that needs the least of that gas is taken, whether or not it is the best. These energies put the crystal 82 meV per atom above its competing phases of other formulas, so it is taken as level with them, which narrows the chemical potentials' range or fixes them.", "At a charge of +1 the defect can capture an electron from the conduction-band bottom, which frees 3.67 eV. Its luminescence isn't settled, since its levels aren't, so these numbers are only for information. The atoms then move, by 3.3 amu^½ Å in mass-weighted distance, and give 0.77 eV to phonons, so the emission peaks at 2.90 eV. Of that relaxation, 0.25 eV is the correction for the cell's size, mostly for the ions' polarisation beyond it. The motion and its forces are only those within the cell. By the forces that set off that motion, the phonons' mean energy is 79 meV, and so the Huang–Rhys factor is 9.8. That makes the band 0.58 eV wide at half its height in the cold, and 0.61 eV at 300 K. The two states' parabolas cross 2.7 eV up, which is the classical barrier to capture without light. Any error in HSE06's gap passes into these energies.", "At a charge of 0 at least one starting structure didn't settle, or rearranged the whole cell, and is left out. Where Hf has a partly filled d or f shell, its levels are less sure, since r²SCAN misplaces such a shell.", "Each charge's spin was chosen at a k-point that splits degenerate levels, and in PBEsol unless another came close there, so a higher one may be the true one. At a charge of +1 and +2 it has moved so far that it is really an interstitial beside a vacancy. An electron that might trap itself beside it wasn't sought. This Hf has no valence electron left to give once the defect's charge is 0, so at +2 the further holes are on the host's atoms. Only the nearest neighbours are listed, so longer bonds may be left out.", "No functional gave this defect settled charges or levels, so there are none to compare.", "Across a series of dopants on C's site in this crystal, r²SCAN, HSE06 and DD-RSH-CAM only partly agree on the trend of the levels that all three give as values. Among 9 dopants, 21 pairs of those levels have the same charges and lie at least 5% of the gap apart in some functional, and all three put 16 of these pairs in the same order. That leaves out any level that one of them doesn't settle, on which they may agree less. On whether a dopant can turn positive, negative, both or neither anywhere in the gap, they agree for 4 of the 6 whose stable charges all three give."]}, "run_times": {"this_property": ["Our DFT code, r²SCAN single point (14 atoms, 75 k-points): 8 s on 4 vCPUs (AMD EPYC).", "Our DFT code, HSE06 single point with band energies (14 atoms, 36 k-points, bands at 5 k-points): 26 s on 16 vCPUs (AMD EPYC).", "Our DFT code, r²SCAN single point with band energies (14 atoms, 144 k-points, bands at 4 k-points): 12 s on 4 vCPUs (AMD EPYC).", "Our DFT code, r²SCAN DFPT Γ-point phonons, permittivity and Born charges with their ground state (14 atoms, 75 k-points, further k-points of its own for the field's response): 12 s on 16 vCPUs (AMD EPYC).", "pydefect, finite-size charge corrections, 35 runs: 2 to 4 s each on 4 vCPUs, summing to 85 s.", "Its runs, timed or not, include those on the perfect crystal, and any on an element, but not those behind its hull of competing phases."]}}